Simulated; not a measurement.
{"material": "amorphous Hf₄₉Al₂₉Zr₂₂ oxynitride with 45% N", "family": "amorphous high-κ oxides", "design": {"base": "Hf", "second": "Zr", "second_percent": 22, "third": "Al", "third_percent": 29, "fourth": null, "fourth_percent": 0, "nitrogen": 45}, "nominal_atomic_percent": {"Al": 11.53, "Hf": 19.49, "N": 27.1, "O": 33.12, "Zr": 8.75}, "method": "One cell of this glass, which learned potentials quenched from the melt and DFT then relaxed. One cell's values scatter about the glass's. Springs kept the hot anions from pairing. So fast a quench leaves more disorder than a real glass has, and the composition may really crystallise or unmix. VASP then calculated the cells in r²SCAN+rVV10 at one k-point, without spin. A cell counts as relaxed if no force is over 0.15 eV/Å. A learned potential proposes how the ions follow a strain or a field, and directions in which it slides are pinned. That can leave one cell's modulus a fifth too high. The moduli are Voigt's averages, an upper bound. Neighbours are counted within 1.32 times the cation's usual distance to its three nearest anions, and their means are over the cations. The mean bond length averages each kind of bond's median. The formation energy is from the elements' crystals and molecules, whose runs had their own cutoff and k-meshes, with no correction. The electrons' responses are plain r²SCAN's. The spectrum is of independent electrons on a finer mesh, with the empty bands raised by HSE06's shift. Tauc's line is fitted where α is 30,000 to 200,000 per cm, and no gap is given where it ends well below the cells' lowest transitions. The index is at 633 nm, from ε∞ in a finite field, with that spectrum's dispersion.", "check_against_measurements": {"summary": "Against measurements on dense films and bulk glasses of oxides and oxynitrides, this method's mean error, and its root-mean-square error in a change, were: density 1% low and 5% (45 cases); Young's modulus 18% low and 21% (29 cases); index 1% high and 3% (34 cases); dielectric constant κ 3% low and 37% (76 cases); Tauc gap 13% low and 23% (31 cases, and 1 with no value). Over amorphous materials of all sorts, they were 1% high and 2% for 50 bond lengths, and 1% high and 13% for 53 coordination numbers. No formation energy or thermal conductivity was compared.", "properties": {"density": {"bar": "met", "least_change_taken_as_resolved": "12%"}, "Young's modulus": {"bar": "missed, with an error in a change of 21% (23% among films), against a bar of 11% and 64% for predicting no change", "least_change_taken_as_resolved": "26%"}, "refractive index": {"bar": "missed, with an error in a change of 4.1% among films, against a bar of 3.5% and 19% for predicting no change", "least_change_taken_as_resolved": "7%"}, "dielectric constant κ": {"bar": "missed, with an error in a change of 37% (45% among films), against a bar of 15% and 90% for predicting no change", "least_change_taken_as_resolved": "57%"}, "Tauc gap": {"bar": "missed, with an error in a change of 23%, against a bar of 9% and 39% for predicting no change", "least_change_taken_as_resolved": "26%"}, "mean bond length": {"bar": "missed, with an error in a change of 2.7% among films, against a bar of 2% and 22% for predicting no change", "least_change_taken_as_resolved": "4%"}, "mean coordination number": {"bar": "missed, with an error in a change of 13% (15% among films), against a bar of 10% and 69% for predicting no change", "least_change_taken_as_resolved": "17%"}}}, "atoms_in_the_cell": {"Al": 12, "Hf": 20, "N": 28, "O": 34, "Zr": 9}, "density_g_per_cm3": 7.155, "youngs_modulus_gpa": 125.027, "mean_coordination": 5.293, "mean_bond_length_angstrom": 2.065, "formation_energy_ev_per_atom": -2.608, "bulk_modulus_gpa": 113.671, "shear_modulus_gpa": 47.478, "failures": [], "structure_from_the_learned_potential": {"cubic_cell_side_angstrom": 10.957, "positions_angstrom": {"Al": [[10.28, 10.509, 6.784], [2.036, 3.536, 0.963], [8.92, 8.424, 1.903], [6.162, 6.985, 1.028], [3.778, 5.297, 2.595], [6.999, 3.924, 0.299], [9.985, 0.804, 0.604], [7.734, 8.785, 10.322], [7.062, 9.318, 4.22], [8.588, 5.682, 2.391], [9.756, 6.891, 10.335], [7.686, 0.274, 2.199]], "Hf": [[4.851, 9.458, 1.849], [4.275, 4.928, 10.212], [7.546, 8.771, 6.973], [4.721, 1.564, 0.513], [2.577, 0.88, 2.989], [9.084, 5.157, 5.2], [0.588, 7.693, 6.749], [2.103, 7.142, 9.501], [7.071, 5.706, 8.636], [1.825, 9.57, 0.648], [7.973, 1.354, 5.568], [5.739, 2.577, 8.453], [2.545, 10.133, 8.07], [3.78, 2.835, 5.126], [10.418, 5.086, 8.117], [10.637, 1.889, 3.893], [0.955, 3.956, 5.754], [0.186, 1.759, 9.122], [3.198, 7.909, 4.114], [6.563, 3.224, 3.249]], "N": [[6.014, 8.636, 0.174], [0.514, 3.281, 7.702], [4.286, 2.058, 7.037], [7.429, 9.723, 8.802], [0.036, 6.992, 8.805], [9.788, 3.31, 5.092], [9.502, 2.066, 10.271], [3.79, 0.739, 4.531], [2.741, 9.165, 9.824], [7.582, 7.167, 2.171], [7.08, 10.42, 5.72], [5.27, 8.962, 3.827], [4.44, 9.952, 7.5], [4.204, 6.844, 9.457], [2.488, 7.575, 7.387], [7.351, 1.668, 7.482], [2.906, 4.329, 6.364], [3.408, 10.873, 1.187], [10.956, 5.781, 6.158], [8.464, 9.791, 3.091], [4.078, 2.875, 9.861], [7.415, 4.973, 3.925], [6.123, 7.329, 7.654], [4.864, 6.714, 2.307], [0.706, 4.391, 1.83], [1.63, 2.498, 4.372], [9.906, 0.403, 5.217], [5.842, 3.039, 1.341]], "O": [[8.095, 7.106, 9.621], [6.069, 1.132, 9.929], [1.219, 8.332, 4.768], [2.804, 8.779, 2.391], [9.914, 0.369, 8.243], [1.358, 7.429, 0.478], [3.213, 4.893, 0.954], [8.297, 4.124, 1.491], [4.573, 4.106, 3.678], [0.939, 9.872, 6.908], [5.277, 4.673, 8.139], [6.065, 2.229, 4.969], [2.524, 5.053, 9.041], [9.294, 8.558, 0.164], [7.525, 7.762, 5.068], [0.76, 10.923, 3.149], [7.169, 3.705, 9.526], [10.632, 8.353, 2.455], [9.944, 5.964, 3.555], [8.383, 0.077, 0.587], [1.119, 3.021, 10.501], [9.623, 8.844, 6.491], [10.303, 1.95, 1.892], [3.067, 2.389, 1.758], [9.597, 4.962, 9.901], [2.401, 6.136, 3.411], [6.226, 5.551, 10.878], [0.445, 10.908, 0.048], [7.971, 1.661, 3.33], [5.951, 0.217, 1.858], [4.454, 6.676, 5.251], [8.502, 5.263, 7.271], [2.055, 1.053, 8.592], [9.85, 6.132, 1.026]], "Zr": [[5.113, 8.657, 9.095], [10.177, 3.784, 0.567], [8.014, 0.77, 9.244], [0.648, 6.37, 2.22], [5.084, 0.28, 6.061], [2.735, 3.067, 8.204], [4.005, 6.161, 7.196], [6.137, 6.676, 3.968], [10.567, 9.576, 4.046]]}}, "structure_relaxed_by_dft": {"cubic_cell_side_angstrom": 10.946, "positions_angstrom": {"Al": [[10.248, 10.471, 6.781], [2.05, 3.531, 0.929], [8.898, 8.413, 1.916], [6.166, 6.997, 1.03], [3.777, 5.309, 2.584], [7.003, 3.924, 0.304], [9.966, 0.815, 0.594], [7.752, 8.827, 10.315], [7.066, 9.333, 4.232], [8.592, 5.664, 2.395], [9.734, 6.89, 10.313], [7.669, 0.273, 2.188]], "Hf": [[4.839, 9.446, 1.866], [4.323, 4.916, 10.229], [7.522, 8.751, 6.976], [4.701, 1.561, 0.503], [2.561, 0.881, 2.999], [9.047, 5.122, 5.209], [0.569, 7.664, 6.777], [2.114, 7.137, 9.536], [7.103, 5.685, 8.664], [1.822, 9.591, 0.643], [8.001, 1.439, 5.555], [5.712, 2.574, 8.439], [2.56, 10.079, 8.038], [3.825, 2.839, 5.116], [10.383, 5.035, 8.116], [10.615, 1.87, 3.873], [0.982, 3.965, 5.728], [0.203, 1.707, 9.108], [3.199, 7.896, 4.124], [6.554, 3.236, 3.219]], "N": [[6.038, 8.654, 0.193], [0.525, 3.263, 7.679], [4.265, 2.061, 7.02], [7.425, 9.742, 8.788], [0.049, 6.939, 8.812], [9.694, 3.232, 5.116], [9.5, 2.082, 10.248], [3.83, 0.76, 4.5], [2.752, 9.162, 9.823], [7.578, 7.149, 2.179], [7.105, 10.433, 5.724], [5.268, 8.957, 3.848], [4.484, 9.946, 7.515], [4.211, 6.841, 9.51], [2.497, 7.609, 7.41], [7.304, 1.667, 7.46], [2.901, 4.323, 6.336], [3.397, 10.865, 1.184], [10.914, 5.749, 6.165], [8.45, 9.786, 3.078], [4.045, 2.868, 9.856], [7.404, 4.975, 3.917], [6.1, 7.3, 7.662], [4.847, 6.75, 2.298], [0.706, 4.372, 1.79], [1.615, 2.483, 4.347], [9.905, 0.367, 5.192], [5.807, 3.062, 1.318]], "O": [[8.097, 7.17, 9.559], [6.037, 1.124, 9.911], [1.226, 8.294, 4.77], [2.808, 8.798, 2.41], [9.875, 0.387, 8.21], [1.361, 7.451, 0.506], [3.219, 4.89, 0.952], [8.28, 4.105, 1.514], [4.6, 4.134, 3.661], [0.909, 9.829, 6.925], [5.288, 4.676, 8.153], [6.074, 2.279, 4.978], [2.583, 5.07, 8.998], [9.297, 8.544, 0.182], [7.511, 7.767, 5.068], [0.736, 10.894, 3.096], [7.14, 3.673, 9.531], [10.582, 8.292, 2.497], [9.955, 5.873, 3.549], [8.369, 0.075, 0.567], [1.14, 3.046, 10.43], [9.6, 8.797, 6.519], [10.297, 1.961, 1.872], [3.056, 2.382, 1.752], [9.452, 4.979, 9.864], [2.397, 6.122, 3.402], [6.271, 5.568, 10.869], [0.446, 10.937, 10.941], [7.941, 1.651, 3.316], [5.939, 0.217, 1.848], [4.446, 6.658, 5.248], [8.471, 5.23, 7.254], [2.056, 1.024, 8.55], [9.843, 6.103, 1.008]], "Zr": [[5.129, 8.637, 9.116], [10.154, 3.788, 0.536], [7.988, 0.791, 9.23], [0.646, 6.355, 2.228], [5.117, 0.274, 6.058], [2.711, 3.076, 8.208], [4.007, 6.17, 7.215], [6.134, 6.672, 3.965], [10.573, 9.554, 4.064]]}}, "run_times": ["melt and quench on the learned potential PET-MAD-S 1.6 (with VASP's single points, to correct its pressure), 6 runs (101 to 103 atoms): 3,664 to 6,829 s each on 4 vCPUs (AMD EPYC, Intel Xeon).", "r²SCAN+rVV10 relaxation in VASP, 6 runs (101 to 103 atoms): 317 to 1,839 s each on 16 vCPUs (AMD EPYC, Intel Xeon).", "r²SCAN response to a field in VASP, 4 runs (101 to 103 atoms): 1,100 to 1,935 s each on 16 vCPUs (AMD EPYC, Intel Xeon).", "r²SCAN+rVV10 force constants in VASP, 4 runs (101 to 103 atoms): 499 to 764 s each on 16 vCPUs (AMD EPYC, Intel Xeon).", "r²SCAN+rVV10 elastic constants in VASP, 6 runs (101 to 103 atoms): 831 to 1,487 s each on 16 vCPUs (AMD EPYC, Intel Xeon).", "HSE06 levels in VASP, 4 runs (101 to 103 atoms): 164 to 308 s each on 16 vCPUs (AMD EPYC, Intel Xeon).", "r²SCAN optical spectrum in VASP, 4 runs (101 to 103 atoms): 614 to 989 s each on 16 vCPUs (AMD EPYC, Intel Xeon)."]}